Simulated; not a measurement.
{"formula": "Li3MoO4", "space_group": "Pmmn", "property": "band gap", "method": {"name": "HSE06, without phonons or spin–orbit coupling", "program": "dft", "known_error": "In our one test on a magnet of a 4d or 5d metal HSE06's gap was about 2 eV wider than the measured one, and in 44 magnetic insulators of 3d metals it missed by 0.7 eV on average."}, "notes": ["Whether the gap is direct is judged in the zone of the magnetic cell, which is twice as large as the crystal's primitive cell and folds its bands.", "An atomic sphere holds only a third to three quarters of a 4d or 5d ion's spin.", "The remaining notes are on the crystal's structure and ground state.", "The gap in r²SCAN+U may be too narrow, but a U on Mo or W can also open a gap in a crystal that is really a metal.", "r²SCAN+U can choose the wrong magnetic order, or give one to a crystal that really has none.", "A U can give moments to a compound with one d electron that really has none, as it does the metal SrVO₃, and VO₂, whose ions really pair."], "caution": "Some of these results are doubtful; see the notes after them.", "values": {"band_gap_eV": 1.36, "gap_type": "indirect", "least_direct_gap_eV": 1.42, "sizes_of_the_largest_moments_within_atomic_spheres_μB": {"Mo": 0.43}}, "structure": {"origin_choice": 2, "cell": {"a": 4.076, "b": 6.697, "c": 5.991}, "sites": [["Li", "2a", 0.25, 0.25, 0.1907], ["Li", "4e", 0.25, 0.5055, 0.655], ["Mo", "2b", 0.25, 0.75, 0.1511], ["O", "2a", 0.25, 0.25, 0.845], ["O", "2b", 0.25, 0.75, 0.8497], ["O", "4e", 0.25, 0.521, 0.327]], "relaxed_in": "r²SCAN+U (U = 2.7 eV on Mo)", "starting_structure": "a calculated one from the Open Quantum Materials Database"}, "ground_state": {"method": "r²SCAN+U", "program": "dft", "energy_above_hull_meV_per_atom": 5, "band_gap_eV": 1.13, "magnetic_order": "antiferromagnetic"}, "notes_on_the_results": {"notes": ["HSE06 can hold up moments and open a false gap in a compound of a 4d or 5d metal that is really a metal, as many ruthenates and molybdates are.", "The remaining notes are on the crystal's structure and ground state.", "Against the structure on which the magnetic orders were first compared, the lowest one's relaxation strains the crystal by up to 2.3% and shifts atoms by up to 0.06 Å."]}, "run_times": {"this_property": ["HSE06 single point with band energies, 2 runs (32 atoms, 24 k-points, bands at 4 k-points, spin-polarised): 42 to 50 s each on 16 vCPUs (AMD EPYC).", "PBEsol+U single point, 2 runs (32 atoms, 8 k-points, spin-polarised): 9 to 14 s each on 4 vCPUs (AMD EPYC).", "PBEsol+U search for the lowest filling of the orbitals (32 atoms, 8 k-points, spin-polarised, light settings): 1.9 min on 4 vCPUs (AMD EPYC).", "Together these used 34 vCPU-minutes."]}}